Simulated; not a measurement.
{"formula": "VN", "space_group": "Fm-3m", "property": "dilute substitutional solute", "of": {"solute": "W"}, "method": {"name": "r²SCAN supercell, relaxed in a fixed cell and corrected for its strain", "program": "dft", "known_error": "In pure non-magnetic metals, plain r²SCAN missed 22 measured heats of solution by 0.13 eV on average and up to 0.5, 32 changes of volume by 0.6 Å³ and up to 3.8, with transition metals' the worst, and 18 bindings with a vacancy by 0.07 eV and up to 0.2, and all three heats at saturation were 0.3 to 0.7 eV too high; no compound was checked; no magnet was checked in this functional."}, "notes": ["Those differ slightly, which adds to the error of any difference between the runs, and can by itself fail a check.", "One atom of W took the place of one of V or N in an antiferromagnetic supercell of 88 atoms that repeats every 9.7 Å, and the atoms were relaxed in the fixed cell. Each of two unlike sites was calculated.", "No site between the atoms was calculated. Each relaxation kept its starting symmetry, so a lower form with less would have been missed. Zero-point motion and the entropy of vibrations are left out.", "The remaining notes are on the crystal's structure and ground state.", "A real form can lie above another if it is made at high pressure or temperature. DFT can also misrank two forms, as r²SCAN puts rutile above anatase, and hcp Co above bcc.", "r²SCAN can give a metal moments that are too large, or that the real one lacks, and can choose the wrong order."], "caution": "The crystal's structure or ground state is in some doubt; see the notes after the results.", "values": {"replaces": "V", "heat_of_solution_from_its_element_eV": 0.81, "chemical_potential_of_the_replaced_atom_for_that_heat_from_its_element_eV": -1.42, "heat_of_solution_at_saturation_eV": 0.81, "change_of_volume_Å3_per_solute_atom": 4.5}, "structure": {"cell": {"a": 4.148}, "sites": [["V", "4a", 0, 0, 0], ["N", "4b", 0.5, 0.5, 0.5]], "relaxed_in": "r²SCAN", "starting_structure": "a measured one from the Crystallography Open Database"}, "ground_state": {"method": "r²SCAN", "program": "dft", "energy_above_hull_meV_per_atom": 132, "magnetic_order": "antiferromagnetic"}, "notes_on_the_results": {"notes": ["Its heat of solution on V is 0.81 eV, counted from bcc W (space group Im-3m). That is for the growth of the host that favours the solute most, with a chemical potential, counted from the element at 0 K, of −1.42 eV for V, in equilibrium with N₂ gas at 1000 K and 1 bar. It would be 9.80 eV on N, in the growth that favours each. None of the compounds of W that were calculated would form first in that growth, so the heat at saturation is the same. The higher that is, the less dissolves.", "Relaxing moves the nearest atoms: 6 N by under 0.01 Å on average. By the cell's stress and the host's bulk modulus, each atom of W would swell the crystal by 4.5 Å³, or 50% of a mean atom's volume. For the fixed cell's strain, 0.01 eV has been taken off its energy there. The W has next to no moment.", "The remaining notes are on the crystal's structure and ground state.", "The crystal lies 132 meV per atom above another structure of this formula, one from the Materials Project in space group P-6m2.", "In its magnetic order, a distortion strains the crystal by up to 2.0%, which is averaged out in the structure that is given."]}, "run_times": {"this_property": ["Choice of a supercell: 2 s on 16 vCPUs (AMD EPYC).", "r²SCAN single point, 9 runs (spin-polarised): from 24 s (4 atoms, 4,620 k-points) to 8.5 min (88 atoms, 210 k-points) on 16 vCPUs (AMD EPYC), summing to 23 min.", "r²SCAN relaxation in a fixed cell, 3 runs (88 atoms, 3×3×3 k-mesh, spin-polarised): from 1.8 min (4 steps) to 2.2 min (6 steps) on 16 vCPUs (AMD EPYC), summing to 6.0 min.", "r²SCAN relaxation in a fixed cell (88 atoms, 3×3×3 k-mesh, spin-polarised, 13 steps): 37 min on 16 vCPUs (AMD EPYC).", "Together these used 17 vCPU-hours.", "Its runs, timed or not, include those on the perfect crystal, but not any shared ones behind its elements' energies and its competing phases."]}}